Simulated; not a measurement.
{"formula": "CaSe", "space_group": "Fm-3m", "property": "Seebeck coefficient against doping and temperature", "of": {"carriers": "holes"}, "method": {"name": "Boltzmann equation at a constant relaxation time, on r²SCAN's bands with spin–orbit coupling and without rVV10", "program": "The DFT code and BoltzTraP2 26.3.1"}, "notes": ["BoltzTraP2 interpolated the bands from 108 k-points that symmetry leaves distinct, and misses further points near the edges by about 1 meV.", "Each mass is that of one parabolic band with as many holes and the same conductivity or Seebeck coefficient.", "While one sign of carrier conducts, the coefficient depends on how the relaxation time changes with energy, and not on its length. The second set of values has scattering in proportion to the density of states, which in doped crystals missed measurements by more, nearly always falling short, and sometimes had the wrong sign.", "Doping only moves the Fermi level in the static crystal's bands, which is crude at 10²¹ per cm³. Phonon drag and polarons are left out, and whether the crystal can be so doped or so heated isn't calculated.", "The remaining notes are on the crystal's structure and ground state.", "The gap in r²SCAN+rVV10 is typically 20 to 30% too narrow, by our tests."], "caution": "Some of these results are doubtful; see the notes after them.", "structure": {"cell": {"a": 5.908}, "sites": [["Ca", "4a", 0, 0, 0], ["Se", "4b", 0.5, 0.5, 0.5]], "relaxed_in": "r²SCAN+rVV10", "starting_structure": "a measured one from the Crystallography Open Database"}, "values": {"net_doping_per_cm3": [1e+18, 1e+19, 1e+20, 1e+21], "seebeck_coefficient_microvolt_per_K": {"300 K": [485, 289, 118, 33], "600 K": [578, 381, 194, 69], "900 K": [638, 441, 250, 105]}, "seebeck_coefficient_with_scattering_by_density_of_states_microvolt_per_K": {"300 K": [431, 238, 78, 7], "600 K": [520, 324, 140, 19], "900 K": [573, 375, 184, 38]}, "conductivity_over_relaxation_time_1e18_per_ohm_m_s": {"300 K": [0.043, 0.43, 4.0, 29], "600 K": [0.039, 0.39, 3.7, 28], "900 K": [0.035, 0.35, 3.4, 27]}, "fermi_level_below_the_valence_band_top_eV": {"300 K": [-0.08, -0.02, 0.07, 0.31], "600 K": [-0.22, -0.1, 0.04, 0.3], "900 K": [-0.38, -0.2, -0.01, 0.28]}, "conductivity_mass_in_electron_masses": {"300 K": [0.66, 0.66, 0.7, 0.97], "600 K": [0.72, 0.73, 0.76, 0.99], "900 K": [0.8, 0.8, 0.83, 1.0]}, "seebeck_mass_in_electron_masses": {"300 K": [0.93, 0.94, 0.95, 1.1], "600 K": [0.97, 0.97, 0.98, 1.2], "900 K": [1.0, 1.0, 1.0, 1.3]}, "highest_power_factor_over_relaxation_time_1e10_W_per_m_K2_s": {"300 K": 5.7, "600 K": 15, "900 K": 30}, "doping_at_that_power_factor_per_cm3": {"300 K": 7e+19, "600 K": 2e+20, "900 K": 1e+21}, "seebeck_coefficient_at_that_power_factor_microvolt_per_K": {"300 K": 137, "600 K": 136, "900 K": 105}, "gap_of_these_bands_eV": 2.35}, "ground_state": {"method": "r²SCAN+rVV10", "program": "dft", "energy_above_hull_meV_per_atom": 0, "magnetic_order": "none"}, "notes_on_the_results": {"notes": ["The bands have a gap of 2.35 eV, against a gap of 2.48 eV without spin–orbit coupling.", "Within 0.3 eV of their top, the valence bands have maxima at Γ (one valley, shared by 2 bands).", "The highest power factor is sought among the dopings of 10¹⁷ to 10²¹ per cm³ that give the coefficient the carriers' own sign, and leave the Fermi level within 0.5 eV of the gap. At 900 K it is still rising at one of those limits."], "on_the_method": {"known_error": "In our only tests with gaps over 1 eV in r²SCAN, on three oxides and TiCoSb, whose gaps reach 2.2 eV, it fell short of all 14 measured coefficients, typically by a third."}}, "run_times": {"this_property": ["r²SCAN single point, 2 runs (2 atoms): 4 s (6×6×6 k-mesh) and 4 s (9×9×9 k-mesh) on 4 vCPUs (AMD EPYC).", "r²SCAN single point with band energies, 2 runs (2 atoms, 6×6×6 k-mesh): 4 s (bands at 46 k-points) and 4 s (bands at 6 k-points) on 4 vCPUs (AMD EPYC).", "r²SCAN+SOC single point with band energies, 3 runs (2 atoms, 6×6×6 k-mesh): from 7 s (bands at 42 k-points) to 8 s (bands at 71 k-points) on 4 vCPUs (AMD EPYC), summing to 23 s.", "BoltzTraP2, band interpolation and Boltzmann transport (2 atoms, 4 bands, 108 irreducible k-points): 6 s on 4 vCPUs (AMD EPYC).", "BoltzTraP2, band interpolation and search for valleys (2 atoms, 4 bands, 108 irreducible k-points): 4 s on 4 vCPUs (AMD EPYC).", "Together these used 3.3 vCPU-minutes."]}}